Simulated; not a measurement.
{"formula": "Y5RuPd4", "space_group": "P4/mmm", "property": "electric field gradients and quadrupole couplings", "method": {"name": "r²SCAN", "program": "our DFT code", "known_error": "In our tests on 74 crystals, 83 quadrupole couplings of various elements lay typically 10% from the measured ones, and within 25% four times in five, though small ones can be far off."}, "notes": ["The gradients are for atoms at rest. Vzz is the tensor's principal value of largest size. A coupling is the size of eQVzz/h, for the isotope's tabulated quadrupole moment Q (Stone, IAEA, INDC(NDS)-0833, 2021). A site's number counts its element's sites in the structure's order."], "caution": "Some of these results are doubtful; see the notes after them.", "structure": {"cell": {"a": 3.463, "c": 17.511}, "sites": [["Y", "1a", 0, 0, 0], ["Y", "2g", 0, 0, 0.2022], ["Y", "2g", 0, 0, 0.4058], ["Ru", "1d", 0.5, 0.5, 0.5], ["Pd", "2h", 0.5, 0.5, 0.1017], ["Pd", "2h", 0.5, 0.5, 0.3013]], "relaxed_in": "r²SCAN", "starting_structure": "a calculated one from the Alexandria database"}, "values": {"sites": {"Y1": {"Vzz_1e21_V_per_m2": -1.55, "asymmetry": 0.0}, "Y2": {"Vzz_1e21_V_per_m2": -0.1, "asymmetry": 0.0}, "Y3": {"Vzz_1e21_V_per_m2": 0.95, "asymmetry": 0.0}, "Ru": {"Vzz_1e21_V_per_m2": 3.21, "asymmetry": 0.0, "isotope": "101Ru", "quadrupole_coupling_size_MHz": 35.7, "highest_NQR_line_MHz": 10.7}, "Pd1": {"Vzz_1e21_V_per_m2": 1.03, "asymmetry": 0.0, "Vzz_axis": "along c", "isotope": "105Pd", "quadrupole_coupling_size_MHz": 16.5, "highest_NQR_line_MHz": 4.94}, "Pd2": {"Vzz_1e21_V_per_m2": -2.76, "asymmetry": 0.0, "Vzz_axis": "along c", "isotope": "105Pd", "quadrupole_coupling_size_MHz": 44.1, "highest_NQR_line_MHz": 13.2}}}, "ground_state": {"method": "r²SCAN", "program": "our DFT code", "energy_above_hull_meV_per_atom": 19, "magnetic_order": "none"}, "notes_on_the_results": {"notes": ["At Pd1, a coarser mesh of k-points changes the gradient by 18%.", "At Pd2, a coarser mesh of k-points changes the gradient by 6%.", "By Löwdin's projections, Pd1's d orbitals hold 9.32 electrons, and dxy + dx²−y² − (dxz + dyz)/2 − dz² is 0.00, with z along the axis of Vzz; Pd2's d orbitals hold 9.34 electrons, and dxy + dx²−y² − (dxz + dyz)/2 − dz² is +0.01, with z along the axis of Vzz. These counts move charge from anions to cations, so they compare only between sites with like neighbours, and to about 0.03 electron. A positive imbalance makes Vzz more positive, but uneven p orbitals, which aren't counted, often outweigh it.", "The gradient at Pd1 and Pd2 is what is left of large parts that cancel. In our repeats of gradients over 0.3 × 10²¹ V/m² that passed our other checks, our DFT code's and VASP's sizes differed by over a quarter at 3 of 36 sites of Pd and 12 of 55 of Pt.", "At Y1, Y2, Y3 and Ru, a coarser mesh of k-points may change the gradient by up to a quarter, or by 0.04 × 10²¹ V/m² where it is small."]}, "run_times": {"this_property": ["Our DFT code, r²SCAN single point with electric field gradients, 2 runs (10 atoms): 10 s (900 k-points) and 19 s (1,944 k-points) on 16 vCPUs (AMD EPYC).", "Our DFT code, r²SCAN single point (10 atoms, 392 k-points): 34 s on 4 vCPUs (AMD EPYC).", "Together these used 10 vCPU-minutes."]}}